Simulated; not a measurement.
{"formula": "ScMn6AlGe5", "space_group": "P-6m2", "property": "plasma frequency and Fermi velocity", "method": {"name": "r²SCAN", "program": "The DFT code and BoltzTraP2 26.3.1", "known_error": "In our tests on 28 metals, its plasma frequencies missed the measured ones by 13% in the median and were mostly too high, most of all in the magnets Fe and FeSn, at 1.7 and 2.6 times the measured."}, "notes": ["BoltzTraP2 interpolated the bands from 645 irreducible k-points. The sums over the Fermi surface are at 300 K, without spin–orbit coupling, averaged over magnetic domains. The plasma frequency is Drude's, unscreened. All electrons are taken to have one mean free path λ, which isn't calculated. Correlations that make electrons heavier are left out.", "These are the figures of the magnetic order that is given, and can change much with that order.", "The remaining notes are on the crystal's structure and ground state.", "r²SCAN can give a metal moments that are too large, or that the real one lacks, and can choose the wrong order.", "r²SCAN's large moments on Mn made several metals' volumes over 5% too large in our tests."], "caution": "The crystal's structure or ground state is in some doubt; see the notes after the results.", "structure": {"cell": {"a": 5.157, "c": 8.246}, "sites": [["Sc", "1a", 0, 0, 0], ["Mn", "6n", 0.5009, 0.4991, 0.2474], ["Al", "1d", "1/3", "2/3", 0.5], ["Ge", "1c", "1/3", "2/3", 0], ["Ge", "1e", "2/3", "1/3", 0], ["Ge", "1f", "2/3", "1/3", 0.5], ["Ge", "2g", 0, 0, 0.341]], "relaxed_in": "r²SCAN", "starting_structure": "a calculated one, made by putting other elements into a structure from the Materials Project or the Crystallography Open Database and relaxing it with the learned potential PET-OMat"}, "values": {"plasma_frequency_eV": 1.66, "rms_fermi_velocity_1e5_m_per_s": 1.92, "resistivity_times_mean_free_path_1e-16_ohm_m2": 35.7, "lowest_plasma_frequency_eV": 1.35, "highest_plasma_frequency_eV": 1.8, "resistivity_times_mean_free_path_along_best_axis_1e-16_ohm_m2": 29.8, "resistivity_times_mean_free_path_along_worst_axis_1e-16_ohm_m2": 59.5}, "ground_state": {"method": "r²SCAN", "program": "dft", "energy_above_hull_meV_per_atom": 26, "magnetic_order": "antiferromagnetic"}, "notes_on_the_results": {"notes": ["The plasma frequency is 1.80 eV in the ab plane and 1.35 along c, with a root mean square of 1.66. On their own k-mesh, these sums have 0.42 states per eV and atom at the Fermi level.", "The resistivity times λ is 29.8 × 10⁻¹⁶ Ω m² in the ab plane and 59.5 along c, with a harmonic mean of 35.7.", "The remaining notes are on the crystal's structure and ground state.", "In its magnetic order, a distortion shifts atoms by up to 0.09 Å, which is averaged out in the structure that is given."]}, "run_times": {"this_property": ["r²SCAN single point with band energies, 8 runs (26 atoms, 300 k-points, spin-polarised): from 90 s (bands at 42 k-points) to 6.0 min (bands at 320 k-points) on 16 vCPUs (AMD EPYC), summing to 36 min.", "BoltzTraP2, band interpolation and Boltzmann transport, 4 runs (26 atoms): from 4 s (22 bands, 249 irreducible k-points) to 6 s (22 bands, 645 irreducible k-points) on 4 vCPUs (AMD EPYC), summing to 20 s.", "Together these used 9.6 vCPU-hours."]}}